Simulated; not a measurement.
{"formula": "RbThS2F", "space_group": "P2_1/m", "property": "spin–orbit splittings at the band edges", "method": {"name": "r²SCAN with spin–orbit coupling", "program": "dft", "known_error": "In our tests on 11 semiconductors with no atom heavier than tellurium, r²SCAN's split-off energies were typically 5% under the measured ones (in Carrier and Wei, arXiv:cond-mat/0403409), while its gaps are usually too narrow, and its spin splittings have had only one test against measurement (Sakano et al., arXiv:1205.3005)."}, "notes": ["The bands, and so the gap, were made self-consistent with spin–orbit coupling, with no atom moved.", "The crystal has an inversion, which with time reversal keeps every level twofold, so no band's spins are split.", "Coordinates of k are in the reciprocal axes of the conventional cell.", "The remaining notes are on the crystal's structure and ground state.", "The gap in r²SCAN+rVV10 is typically 20 to 30% too narrow, by our tests."], "structure": {"cell": {"a": 7.884, "b": 4.188, "c": 9.036, "beta": 107.47}, "sites": [["Rb", "2e", 0.217, 0.25, 0.3034], ["Th", "2e", 0.3105, 0.25, 0.8158], ["S", "2e", 0.6775, 0.25, 0.3771], ["S", "2e", 0.6826, 0.25, 0.9676], ["F", "2e", 0.0224, 0.25, 0.7615]], "relaxed_in": "r²SCAN+rVV10", "starting_structure": "a calculated one from the Alexandria database"}, "values": {"r²SCAN_gap_without_the_coupling_eV": 3.41, "r²SCAN_gap_with_the_coupling_eV": 3.39, "valence_top_at": "near k = (0, 0.27, 0.5)", "conduction_bottom_at": "zone-boundary point k = (0.5, 0, 0)", "valence_spin_splitting_meV": 0, "valence_spin_splitting_coefficient_α_eV_Å": 0, "conduction_spin_splitting_meV": 0, "conduction_spin_splitting_coefficient_α_eV_Å": 0}, "ground_state": {"method": "r²SCAN+rVV10", "program": "dft", "energy_above_hull_meV_per_atom": 45, "magnetic_order": "none"}, "notes_on_the_results": {"notes": ["Without the coupling, neither edge is a threefold level that lies clear of the other bands, so no split-off energy is given."]}, "run_times": {"this_property": ["r²SCAN single point, 2 runs (10 atoms): 13 s (36 k-points) and 27 s (144 k-points) on 4 vCPUs (Intel Xeon).", "r²SCAN single point with band energies (10 atoms, 36 k-points, bands at 84 k-points): 7 s on 16 vCPUs (Intel Xeon).", "r²SCAN single point with band energies, 2 runs (10 atoms, 36 k-points): 6 s (bands at 15 k-points) and 9 s (bands at 40 k-points) on 4 vCPUs (AMD EPYC).", "r²SCAN+SOC single point with band energies (10 atoms, 36 k-points, with a search for the band edges over many further k-points): 12 s on 16 vCPUs (Intel Xeon).", "Together these used 8.7 vCPU-minutes."]}}